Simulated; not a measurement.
{"formula": "V2MoTe5Se", "space_group": "Cm", "property": "band gap and magnetic moments under pressure", "method": {"name": "r²SCAN+rVV10, from cells of slightly less and more volume with the shape and atoms relaxed, at 0 K", "program": "dft", "known_error": "In our tests of r²SCAN on nine mostly stiff crystals without moments, the gap's dE/d ln V was on average 1.0 eV from the measured one and its dE/dP 7 meV per GPa, though a soft crystal's error per GPa can be many times that, and those tests say nothing of a magnet's slopes."}, "notes": ["Its molecules, chains or layers are only weakly bound to one another, so the modulus, and any slope per GPa, is rough.", "The remaining notes are on the crystal's structure and ground state.", "The ground state's band edges weren't searched for again with spin–orbit coupling, so its gap with that may be too wide. The ground state's two gaps alone don't show whether spin–orbit coupling has inverted the bands.", "r²SCAN+rVV10 can choose the wrong magnetic order, or give one to a crystal that really has none."], "caution": "Some of these results are doubtful; see the notes after them.", "structure": {"cell": {"a": 6.174, "b": 10.641, "c": 7.153, "beta": 106.24}, "sites": [["V", "4b", 0, 0.1625, 0], ["Mo", "2a", 0.4833, 0, -0.0011], ["Te", "2a", 0.2462, 0, 0.2681], ["Te", "4b", 0.0791, 0.3328, 0.7459], ["Te", "4b", 0.2449, 0.3335, 0.2536], ["Se", "2a", 0.0847, 0, 0.7767]], "relaxed_in": "r²SCAN+rVV10", "starting_structure": "a calculated one, made by putting other elements into a structure from the Materials Project or the Crystallography Open Database and relaxing it with the learned potential PET-OMat"}, "values": {"gap_slope_with_pressure_meV_per_GPa": -108, "gap_slope_with_log_volume_eV": 2.82, "least_direct_gap_slope_with_log_volume_eV": null, "log_moment_slope_with_log_volume": 1.63, "hydrostatic_bulk_modulus_GPa": 26.2}, "ground_state": {"method": "r²SCAN+rVV10", "program": "dft", "energy_above_hull_meV_per_atom": 134, "band_gap_eV": 0.08, "band_gap_with_spin_orbit_eV": 0.05, "magnetic_order": "antiferromagnetic"}, "notes_on_the_results": {"notes": ["With 1% less and more volume (steps of 0.01 in ln V), and the shape and atoms relaxed, in the same magnetic order, the pressure changes by +0.27 and −0.26 GPa, which is a bulk modulus of 26.2 GPa. Each 1% of volume changes a by 0.10%, b by 0.11% and c by 0.73%, and the angles too.", "The r²SCAN+rVV10 gap changes by −27 meV when squeezed and by +30 meV when stretched, so dE/d ln V is 2.82 eV and dE/dP is −107.7 meV per GPa.", "The least direct gap changes by −20 meV when squeezed and by +33 meV when stretched. Those make no single slope. The squeezed side alone gives a dE/d ln V of 2.04 eV and the stretched side 3.27, and neither counts as a result.", "The integral of the spin density's size, which is 0.45 μB per atom, changes by −1.79% when squeezed and by +1.48% when stretched, so d ln m/d ln V is 1.63.", "Spin–orbit coupling may invert the bands, and these values, which leave it out, could then be far off.", "The remaining notes are on the crystal's structure and ground state.", "In its magnetic order, a distortion shifts atoms by up to 0.04 Å, which is averaged out in the structure that is given.", "Calculated moments can open a gap as narrow as this crystal's in one that is really a metal, as r²SCAN's do in TaSe₂, though a real gap may also be wider."]}, "run_times": {"this_property": ["r²SCAN+rVV10 relaxation in a fixed cell, 9 runs (36 atoms, 45 k-points, spin-polarised): from 74 s (1 step) to 3.2 min (5 steps) on 16 vCPUs (AMD EPYC), summing to 22 min.", "r²SCAN+rVV10 single point with band energies, 3 runs (36 atoms, 45 k-points, spin-polarised): from 5.0 min to 5.5 min (both of those: bands at 102 k-points) on 16 vCPUs (AMD EPYC), summing to 16 min.", "Together these used 10 vCPU-hours."]}}